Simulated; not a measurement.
{"formula": "Sr2InTaO6", "space_group": "I4/m", "property": "point defect", "of": {"defect": "In on Sr's site"}, "method": {"name": "r²SCAN supercell at one k-point, searched from several starting structures in PBEsol, corrected for its size, and set against HSE06's band edges", "program": "VASP 6.6.1, with our DFT code for the band edges and the permittivity, and pydefect 0.10.1 for the correction"}, "notes": ["Charges from +1 to −3 were calculated, in a supercell of 60 atoms whose images lie 9.9 Å apart. There, at one mean-value k-point, away from Γ, VASP relaxed 20 defect structures with PBEsol, and then, with r²SCAN, the best at each charge that the defect held. A relaxation stops, often at its first step in the second functional, once it is predicted to gain under 4 meV more in the first or 8 meV in the second, and that gain is counted. One that runs out of steps may have up to 50 meV left. The size correction (after Kumagai and Oba) uses a static permittivity of 20 to 28 by axis.", "The band edges are HSE06's, by our DFT code, 5.9 eV apart. Aligned by the mean electrostatic potential, HSE06's valence-band top lies 0.75 eV below r²SCAN's, and its conduction-band bottom 0.31 eV above r²SCAN's, whose gap is 4.84 eV with the supercell's settings. These values leave out spin–orbit coupling, which narrows the ground state's gap by 0.04 eV. Unless it is said below, a deep level stays put while those edges move, so its depth changes by that edge's shift.", "Only the nearest neighbours are listed, so longer bonds may be left out.", "The remaining notes are on the crystal's structure and ground state.", "A real form can lie above another if it is made at high pressure or temperature. DFT can also misrank two forms, as r²SCAN puts rutile above anatase, and hcp Co above bcc.", "In a wide-gap oxide of Ti, V, Nb, Ta, Mo or W, the gap in r²SCAN is typically 0 to 15% below the measured edge of absorption, by our tests."], "caution": "Some of these results are doubtful; see the notes after them.", "values": {"stable_charges": null, "transition_levels": null, "formation_energy_with_fermi_level_at_valence_band_top_eV": null, "formation_energy_with_fermi_level_in_mid_gap_eV": null}, "structure": {"cell": {"a": 5.707, "c": 8.248}, "sites": [["Sr", "4d", 0, 0.5, 0.25], ["In", "2a", 0, 0, 0], ["Ta", "2b", 0, 0, 0.5], ["O", "4e", 0, 0, 0.2596], ["O", "8h", 0.2063, 0.3144, 0]], "relaxed_in": "r²SCAN", "starting_structure": "a calculated one from the Materials Project"}, "ground_state": {"method": "r²SCAN", "program": "our DFT code", "energy_above_hull_meV_per_atom": 7, "magnetic_order": "none"}, "notes_on_the_results": {"notes": ["The perfect crystal gains by a distortion that a defect or a carrier set off in another calculation, so it is probably unstable at 0 K, and these numbers are for the undistorted form.", "The defect's levels aren't settled, since at a charge of −3 the whole cell rearranged. Started from the same rearrangement, the perfect supercell gains nothing that matters in PBEsol, so the rearrangement is the defect's own, and reaches too far for this cell.", "The study goes on without counting those runs of the defect, so none of the numbers below is settled. That leaves no calculated state at a charge of −3, though one there may be stable. It may lie far lower, so any formation energy below may be far too high, and any charge beyond those that were calculated is a guess. As the Fermi level rises through the gap, the defect's charge goes from +1 to −1, then −2. (+1/−1) lies 3.33 eV above the valence-band top and 2.57 eV below the conduction-band bottom. It takes more than one electron at once (negative U), and there the charge 0 lies 0.31 eV higher. (−1/−2) lies 5.39 eV above the valence-band top and 0.50 eV below the conduction-band bottom. A missing state could only deepen the donor level.", "At a charge of +1, it has 6 O at 2.19 to 2.76 Å, where Sr had 8 O at 2.60 to 2.85 Å (of which 2 O are now 3.40 Å away), and lies 0.3 Å off the site, and one O atom has moved 0.7 Å towards the defect's site. At a charge of −1, it has 12 O at 2.73 to 3.24 Å, where Sr had 12 O at 2.60 to 3.21 Å. At a charge of −2, with one unpaired electron and 47% of the atoms' spin on two In, it has 4 O at 2.48 to 3.03 Å, where Sr had 8 O at 2.60 to 2.85 Å (of which 4 O are now 3.08 to 3.21 Å away).", "Formation energy, not settled: 1.12 eV with the Fermi level in mid-gap (−1.83 eV at the valence-band top and −1.57 eV at the conduction-band bottom), under the conditions of growth that favour the defect most, with chemical potentials, counted from the elements at 0 K, of −0.03 eV for In and −3.68 eV for Sr, in equilibrium with solid InO from Alexandria, solid In₂O₃ from the Materials Project and solid Sr₂Ta₂O₇ from the Materials Project. Under the conditions that favour it least, it costs 2.22 eV more. Where the energy is below zero, the defect would form until it had moved the Fermi level.", "At a charge of −1 the defect can capture a hole from the valence-band top, which frees 3.03 eV. Its luminescence isn't settled, since its levels aren't, so these numbers are only for information. The atoms then move, by 6.9 amu^½ Å in mass-weighted distance, and give 1.39 eV to phonons, so the emission peaks at 1.63 eV. Of that relaxation, 0.40 eV is the correction for the cell's size, mostly for the ions' polarisation beyond it. The motion and its forces are only those within the cell. By the forces that set off that motion, the phonons' mean energy is 34 meV, and so the Huang–Rhys factor is 42. That makes the band 0.51 eV wide at half its height in the cold, and 0.67 eV at 300 K. The two states' parabolas cross 0.48 eV up, which is the classical barrier to capture without light. Any error in HSE06's gap passes into these energies. This capture is at the level (0/−1), 3.03 eV above the valence-band top and 2.87 eV below the conduction-band bottom. That isn't among the levels above, since the state at a charge of 0 misses being stable by 0.31 eV where it comes nearest. In that state, with one unpaired electron and 51% of the atoms' spin on one In, it has 5 O at 2.25 to 2.73 Å, where Sr had 8 O at 2.60 to 2.85 Å (of which 3 O are now 3.09 to 3.28 Å away), and lies 0.3 Å off the site.", "These further numbers aren't settled. A state at a charge of −3 isn't counted, since the whole cell rearranged. If it is counted, then by r²SCAN's own states, at +1, 0, −1, −2 and −3, (−1/−3) lies 0.88 eV below the conduction-band bottom.", "The remaining notes are on the crystal's structure and ground state.", "The crystal lies 7 meV per atom above another structure of this formula, a measured one (COD 1544359) in space group P2_1/c."], "on_the_method": {"known_error": "This sort of defect wasn't checked systematically, but donors' levels deeper than 0.1 eV were 0.4 eV from measured ones on average, and anion vacancies' 0.6 eV; formation energies were 0.5 eV off for Schottky and Frenkel pairs, nearly all in halides, and a like calculation of neutral oxygen vacancies was 0.8 eV off."}}, "run_times": {"this_property": ["Our DFT code, HSE06 single point with band energies (10 atoms, 4×4×4 k-mesh, bands at 3 k-points): 43 s on 16 vCPUs (AMD EPYC).", "Our DFT code, r²SCAN single point with band energies (10 atoms, 5×5×5 k-mesh, bands at 4 k-points): 7 s on 4 vCPUs (AMD EPYC).", "Our DFT code, r²SCAN DFPT Γ-point phonons, permittivity and Born charges with their ground state (10 atoms, 4×4×4 k-mesh, further k-points of its own for the field's response): 16 s on 16 vCPUs (AMD EPYC).", "pydefect, finite-size charge corrections, 22 runs: 3 to 4 s each on 4 vCPUs (AMD EPYC), summing to 67 s.", "Its runs, timed or not, include those on the perfect crystal, and any on an element, but not those behind its hull of competing phases."]}}